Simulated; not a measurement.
{"formula": "La4IrAu", "space_group": "P2_1/m", "property": "plasma frequency and Fermi velocity", "method": {"name": "r²SCAN", "program": "Our DFT code and BoltzTraP2 26.3.1", "known_error": "In our tests on 28 metals, its plasma frequencies missed the measured ones by 13% in the median and were mostly too high, most of all in the magnets Fe and FeSn, at 1.7 and 2.6 times the measured."}, "notes": ["BoltzTraP2 interpolated the bands from 3287 irreducible k-points. The sums over the Fermi surface are at 300 K, without spin–orbit coupling. The plasma frequency is Drude's, unscreened. All electrons are taken to have one mean free path λ, which isn't calculated. Correlations that make electrons heavier are left out."], "structure": {"cell": {"a": 6.595, "b": 7.188, "c": 8.194, "beta": 108.79}, "sites": [["La", "2e", 0.0669, 0.25, 0.406], ["La", "2e", 0.068, 0.25, 0.877], ["La", "4f", 0.4891, 0.0042, 0.2655], ["Ir", "2e", 0.7439, 0.25, 0.5619], ["Au", "2e", 0.7236, 0.25, 0.0574]], "relaxed_in": "r²SCAN", "starting_structure": "a calculated one from the Alexandria database"}, "values": {"plasma_frequency_eV": 2.8, "rms_fermi_velocity_1e5_m_per_s": 2.87, "resistivity_times_mean_free_path_1e-16_ohm_m2": 19.7, "lowest_plasma_frequency_eV": 2.54, "highest_plasma_frequency_eV": 3.1, "resistivity_times_mean_free_path_along_best_axis_1e-16_ohm_m2": 16.4, "resistivity_times_mean_free_path_along_worst_axis_1e-16_ohm_m2": 23.5}, "ground_state": {"method": "r²SCAN", "program": "our DFT code", "energy_above_hull_meV_per_atom": 44, "magnetic_order": "none"}, "repeats": [{"of": "a sum over the Fermi surface", "report": ["Fermi surface at 300 K, on the structure that our DFT code relaxed, by BoltzTraP2 on VASP's bands in r²SCAN without spin–orbit coupling.", "The plasma frequency is 3.09 eV at 17° from the normal to the ab plane, 2.71 at 17° from a and 2.54 along b, with a root mean square of 2.79. The root-mean-square velocity is 2.86 × 10⁵ m/s. On its own k-mesh and at 300 K, this sum has 1.12 states per eV and atom at the Fermi level.", "With one mean free path for all electrons, the resistivity times that path is 16.5 × 10⁻¹⁶ Ω m² at 13° from the normal to the ab plane, 20.4 at 13° from a and 23.6 along b, with a harmonic mean of 19.7.", "Each run chooses its own uniform k-mesh, which here has 12,420 points, so part of any difference from another run may be the mesh's."], "run_times": {"this_calculation": ["BoltzTraP2, band interpolation and Boltzmann transport, 4 runs (12 atoms): from 4 s (10 bands, 66 irreducible k-points) to 8 s (10 bands, 1,162 irreducible k-points) on 4 vCPUs (AMD EPYC), summing to 22 s.", "BoltzTraP2, band interpolation and Boltzmann transport (12 atoms, 11 bands, 3,287 irreducible k-points): 26 s on 32 vCPUs (Intel Xeon)."]}}], "notes_on_the_results": {"notes": ["The plasma frequency is 3.10 eV at 17° from the normal to the ab plane, 2.73 at 17° from a and 2.54 along b, with a root mean square of 2.80. On their own k-mesh, these sums have 1.12 states per eV and atom at the Fermi level.", "The resistivity times λ is 16.4 × 10⁻¹⁶ Ω m² at 12° from the normal to the ab plane, 20.3 at 12° from a and 23.5 along b, with a harmonic mean of 19.7."]}, "run_times": {"this_property": ["Our DFT code, r²SCAN single point with band energies, 12 runs (12 atoms, 120 k-points): from 22 s (bands at 66 k-points) to 82 s (bands at 1,095 k-points) on 16 vCPUs (AMD EPYC), summing to 9.7 min.", "BoltzTraP2, band interpolation and Boltzmann transport, 4 runs (12 atoms): from 4 s (10 bands, 66 irreducible k-points) to 7 s (10 bands, 1,162 irreducible k-points) on 4 vCPUs, summing to 20 s.", "BoltzTraP2, band interpolation and Boltzmann transport (12 atoms, 11 bands, 3,287 irreducible k-points): 29 s on 32 vCPUs (AMD EPYC).", "Together these used 2.9 vCPU-hours."]}}